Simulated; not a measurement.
{"material": "amorphous SiO₂/largely crystalline HfO₂ with an oxide layer of 50% Ca and 50% Nb, at 3.6×10¹⁴ cations/cm²", "family": "thinner and thicker dipole layers between amorphous silica and largely crystalline hafnia", "design": {"dopant": "Ca", "codopant": "Nb", "share": 50, "cations": 4}, "added_cations_1e14_per_cm2": {"Ca": 1.81, "Nb": 1.81}, "method": "Learned potentials made this structure. NEP89 quenched the two films, and PET-MAD relaxed them, and then, with every mass set to 25 u, melted the middle of the stack at 5000 K, held it at 3200 K for 4.5 ps, cooled it to 1400 K in 9 ps and then to 100 K, and relaxed it. r²SCAN at 500 eV (PAW, Γ point, dipole correction) then relaxed it for up to 12 steps, towards 0.12 eV/Å. Atoms tagged 0 stayed where the potentials put them, and those tagged 2 moved as one body. The undoped stacks' and crystalline oxides' values were calculated beforehand in the DFT code, with the same PAW files. A threshold shift is the vacuum step of a blank, which is the same stack with a layer of HfO₂, less this stack's. The blank's layer has as many cations as this one. What HSE06 adds to the blank is taken from a blank with eight. No cell was tested for whether bonds still join the silica to the hafnia.", "check_against_measurements": "At this dose the method failed its check. With La, Al and Y, mean shifts from the blank were 0.165 V off, where predicting no shift gives 0.166, though the three came out in the measured order. From the stack with no layer, which wasn't the check's zero, they were 0.05 V off. The measured values were interpolated or scaled from other doses, and the other elements and quantities are unchecked at this one. No measured shift was compared for Ca. No measured shift was compared for Nb.", "limits": "There is no silicon channel, gate metal or fixed charge, and the layer was put at the interface by hand. The potentials have no explicit long-range electrostatics. PET-MAD's energies favour large dipoles more than r²SCAN's do, so it probably exaggerates differences between layers. The slab's free faces can set its gap. The melt's height is fixed by an assumed volume for each oxide, which the added thickness mostly repeats.", "note": "This is one small glass. Its step scatters from glass to glass by 0.6 to 1.2 V, depending on the layer, so only the mean of many is a prediction. A state's shares are as the DFT code divides it among the atoms, and another division would give other shares.", "zero_of_the_shifts": "The blank only adds HfO₂ to HfO₂, which should shift nothing, yet its vacuum step lies 0.21 ± 0.05 V from that of the stack with no layer, for an unknown cause. So the zero of these shifts is unsure by about that much, and those from the blank were mostly more negative than the measured ones.", "threshold_shift_of_all_cells_V": {"mean": -0.224, "standard_error": 0.067, "cells": 128, "mean_from_the_stack_with_no_layer": -0.011}, "r2SCAN": {"vacuum_step_hafnia_less_silica_eV": -1.729, "slab_gap_eV": 3.91, "highest_filled_state_shares": {"O": 0.95, "Si": 0.04, "Hf": 0.0, "Ca": 0.01, "Nb": 0.0}, "lowest_empty_state_shares": {"O": 0.36, "Si": 0.02, "Hf": 0.02, "Ca": 0.01, "Nb": 0.59}, "threshold_shift_V": 0.315, "largest_force_left_eV_per_angstrom": 0.049, "dopants": {"Ca": {"effective_coordination_number": 5.44, "oxygen_bond_angstrom": 2.356, "share_of_its_oxygens_on_Si": 0.2, "share_of_its_oxygens_on_Hf": 0.8}, "Nb": {"effective_coordination_number": 4.4, "oxygen_bond_angstrom": 1.882, "share_of_its_oxygens_on_Si": 0.78, "share_of_its_oxygens_on_Hf": 0.11}}, "Si_O_Si_bridges": 42, "oxygens_on_one_Si": 12, "O_O_bonds": 0}, "structure_from_the_learned_potentials": {"cell_angstrom": [10.5, 10.5, 28.0], "elements": "O O O O O Si Si Si Si O Si Si O O O O O O O O Si Si O O Si Si O O O O Si O O Si Si O O Si O O Si Si Si Si O Si O O O O O O Si Si O O O Si O O O O O Si O O O O O Si O O Hf O Hf Hf Hf Hf O O O O O O O O O O O Hf O O O O O O O O O O O O O O Hf Hf Hf O O O O O Hf Hf Hf O O O O O Hf Hf Hf Hf Hf Hf O Hf O Hf Hf O O O O O Hf Hf O O Hf O O O Ca Nb Nb O O Ca O O O O O", "tags": "01101001111001001110010101100011110000111111101110000111000000000011100122111121112121122122212112121221121221212121121212212222112211112122211211111111111", "positions_angstrom": [[1.5, 6.109, 8.758], [7.425, 5.309, 12.786], [2.17, 1.309, 12.948], [9.453, 1.032, 5.431], [3.46, 6.258, 14.206], [4.208, 8.184, 6.436], [9.647, 2.476, 6.226], [0.593, 8.253, 11.567], [9.735, 0.505, 11.464], [3.823, 9.676, 10.87], [7.76, 5.01, 9.619], [3.072, 6.487, 8.624], [7.533, 4.379, 8.127], [7.904, 3.802, 10.695], [8.498, 3.562, 5.812], [2.8, 2.696, 7.75], [2.285, 1.499, 10.084], [9.405, 3.734, 12.938], [4.978, 7.573, 11.922], [9.347, 2.106, 7.789], [7.524, 4.675, 6.54], [7.906, 3.773, 12.315], [7.769, 8.031, 7.869], [0.14, 1.866, 11.477], [6.704, 9.218, 7.899], [0.001, 6.669, 9.055], [0.364, 9.819, 11.74], [3.265, 4.152, 5.665], [8.193, 6.123, 6.156], [9.105, 8.671, 5.629], [1.743, 2.056, 11.523], [6.282, 0.246, 14.174], [9.159, 0.436, 9.932], [6.18, 1.138, 12.765], [9.963, 10.041, 5.942], [0.976, 9.902, 5.423], [5.645, 8.907, 6.714], [2.952, 1.328, 8.614], [6.103, 0.486, 11.241], [2.31, 3.564, 11.704], [5.064, 6.213, 10.999], [3.646, 8.546, 12.002], [10.345, 4.279, 14.137], [3.448, 1.677, 13.886], [9.236, 5.764, 9.594], [2.338, 2.895, 6.193], [8.632, 0.349, 12.596], [3.79, 6.538, 10.046], [4.578, 5.011, 11.983], [3.351, 7.867, 7.789], [0.69, 3.065, 6.061], [9.98, 10.101, 7.564], [4.397, 5.188, 6.304], [5.101, 10.349, 10.106], [5.918, 9.182, 9.324], [7.032, 4.819, 16.799], [5.934, 4.643, 6.1], [2.359, 10.478, 6.038], [3.961, 5.355, 7.872], [3.424, 9.337, 5.616], [2.252, 0.192, 7.67], [2.692, 1.472, 5.443], [4.458, 0.77, 8.878], [8.807, 7.499, 6.762], [10.143, 7.243, 7.626], [4.354, 6.725, 5.689], [9.994, 7.406, 12.461], [6.462, 5.915, 10.158], [7.039, 2.544, 12.85], [9.003, 0.622, 8.346], [7.481, 0.161, 7.916], [0.204, 7.886, 10.064], [4.008, 5.073, 22.149], [5.158, 3.322, 22.573], [7.931, 8.758, 18.404], [5.623, 3.429, 17.196], [0.546, 6.917, 16.957], [0.173, 10.25, 17.476], [10.408, 3.331, 22.577], [1.646, 10.273, 18.992], [4.416, 4.978, 16.824], [1.614, 3.413, 18.929], [2.716, 3.329, 22.524], [3.364, 3.299, 14.332], [5.478, 5.073, 20.76], [9.344, 10.361, 18.943], [7.222, 6.84, 18.752], [5.477, 8.574, 20.757], [10.404, 10.33, 22.572], [5.286, 10.362, 16.119], [7.962, 10.329, 22.523], [8.004, 8.578, 20.566], [5.479, 1.576, 20.754], [6.336, 1.545, 16.82], [2.713, 10.326, 22.52], [9.22, 3.062, 18.278], [1.241, 1.554, 17.175], [2.757, 1.581, 20.565], [9.615, 8.367, 17.291], [2.755, 8.58, 20.56], [1.722, 8.805, 16.902], [5.155, 10.325, 22.57], [5.153, 6.823, 22.572], [9.804, 5.429, 17.592], [2.798, 7.974, 14.897], [1.343, 10.331, 21.047], [2.787, 1.534, 18.494], [8.006, 5.077, 20.568], [10.404, 6.827, 22.573], [1.608, 6.931, 18.793], [7.961, 6.832, 22.523], [0.064, 3.239, 15.312], [6.597, 3.325, 21.048], [8.011, 1.38, 18.29], [1.346, 3.332, 21.049], [6.79, 10.361, 18.981], [4.16, 6.939, 18.52], [8.008, 1.58, 20.566], [7.774, 7.869, 14.36], [7.965, 3.329, 22.524], [3.093, 5.161, 18.354], [4.006, 8.574, 22.146], [9.256, 8.578, 22.151], [8.118, 4.928, 18.442], [6.592, 6.825, 21.048], [9.259, 5.077, 22.152], [2.712, 6.83, 22.516], [4.011, 1.575, 22.148], [1.709, 5.121, 16.882], [0.396, 3.523, 17.248], [6.594, 10.326, 21.047], [0.227, 8.58, 20.761], [4.061, 3.1, 18.423], [6.771, 3.287, 18.888], [9.084, 0.683, 16.609], [3.726, 0.9, 15.269], [9.26, 1.58, 22.152], [3.113, 8.633, 18.383], [0.229, 1.584, 20.761], [2.757, 5.075, 20.563], [1.342, 6.829, 21.044], [1.174, 4.956, 13.548], [4.051, 0.008, 17.937], [0.227, 5.079, 20.759], [8.359, 10.117, 14.648], [8.636, 6.612, 13.494], [3.044, 4.69, 13.146], [6.792, 9.052, 16.734], [0.933, 7.362, 15.068], [5.737, 6.822, 16.744], [9.457, 5.55, 14.787], [4.661, 1.699, 12.851], [2.138, 7.825, 11.885], [4.205, 8.499, 16.259], [3.532, 9.146, 13.499]]}, "structure_after_r2SCAN": {"cell_angstrom": [10.5, 10.5, 28.0], "elements": "O O O O O Si Si Si Si O Si Si O O O O O O O O Si Si O O Si Si O O O O Si O O Si Si O O Si O O Si Si Si Si O Si O O O O O O Si Si O O O Si O O O O O Si O O O O O Si O O Hf O Hf Hf Hf Hf O O O O O O O O O O O Hf O O O O O O O O O O O O O O Hf Hf Hf O O O O O Hf Hf Hf O O O O O Hf Hf Hf Hf Hf Hf O Hf O Hf Hf O O O O O Hf Hf O O Hf O O O Ca Nb Nb O O Ca O O O O O", "tags": "01101001111001001110010101100011110000111111101110000111000000000011100122111121112121122122212112121221121221212121121212212222112211112122211211111111111", "positions_angstrom": [[1.5, 6.109, 8.758], [7.403, 5.35, 12.728], [2.262, 1.391, 12.911], [9.453, 1.032, 5.431], [3.588, 6.388, 14.056], [4.208, 8.184, 6.436], [9.647, 2.476, 6.226], [0.619, 8.332, 11.546], [9.789, 0.574, 11.438], [3.838, 9.725, 10.792], [7.779, 5.055, 9.584], [3.072, 6.487, 8.624], [7.533, 4.379, 8.127], [7.891, 3.834, 10.638], [8.498, 3.562, 5.812], [2.8, 2.696, 7.75], [2.283, 1.507, 10.072], [9.485, 3.931, 12.781], [5.029, 7.642, 11.844], [9.347, 2.106, 7.789], [7.524, 4.675, 6.54], [7.955, 3.854, 12.248], [7.769, 8.031, 7.869], [0.178, 1.943, 11.483], [6.704, 9.218, 7.899], [0.016, 6.697, 9.058], [0.43, 9.907, 11.701], [3.265, 4.152, 5.665], [8.193, 6.123, 6.156], [9.105, 8.671, 5.629], [1.786, 2.119, 11.495], [6.377, 0.308, 14.056], [9.194, 0.477, 9.924], [6.278, 1.215, 12.673], [9.963, 10.041, 5.942], [0.976, 9.902, 5.423], [5.645, 8.907, 6.714], [2.952, 1.328, 8.614], [6.155, 0.54, 11.169], [2.375, 3.618, 11.639], [5.117, 6.279, 10.93], [3.688, 8.606, 11.919], [10.469, 4.492, 13.934], [3.55, 1.824, 13.8], [9.25, 5.799, 9.6], [2.338, 2.895, 6.193], [8.66, 0.418, 12.54], [3.79, 6.57, 10.042], [4.679, 5.049, 11.892], [3.351, 7.867, 7.789], [0.69, 3.065, 6.061], [9.98, 10.101, 7.564], [4.397, 5.188, 6.304], [5.138, 10.375, 10.071], [5.937, 9.175, 9.327], [7.313, 5.047, 16.507], [5.934, 4.643, 6.1], [2.359, 10.478, 6.038], [3.961, 5.355, 7.872], [3.424, 9.337, 5.616], [2.252, 0.192, 7.67], [2.692, 1.472, 5.443], [4.458, 0.77, 8.878], [8.807, 7.499, 6.762], [10.143, 7.243, 7.626], [4.354, 6.725, 5.689], [9.959, 7.572, 12.439], [6.504, 6.001, 10.087], [7.152, 2.606, 12.827], [9.003, 0.622, 8.346], [7.481, 0.161, 7.916], [0.244, 7.925, 10.049], [4.292, 5.336, 21.877], [5.442, 3.585, 22.302], [8.2, 9.013, 18.156], [5.89, 3.676, 16.892], [0.761, 7.158, 16.751], [0.432, 10.506, 17.206], [10.691, 3.595, 22.306], [1.896, 10.527, 18.719], [4.698, 5.242, 16.564], [1.889, 3.664, 18.664], [2.999, 3.592, 22.252], [3.421, 3.44, 14.235], [5.762, 5.336, 20.488], [9.618, 10.63, 18.674], [7.493, 7.092, 18.481], [5.761, 8.838, 20.485], [10.688, 10.594, 22.3], [5.484, 10.567, 15.972], [8.246, 10.592, 22.251], [8.288, 8.842, 20.294], [5.762, 1.839, 20.483], [6.58, 1.78, 16.565], [2.997, 10.589, 22.248], [9.469, 3.31, 18.011], [1.48, 1.812, 16.926], [3.041, 1.844, 20.293], [9.847, 8.628, 17.015], [3.039, 8.843, 20.288], [1.973, 9.025, 16.649], [5.439, 10.588, 22.298], [5.436, 7.086, 22.3], [10.062, 5.668, 17.38], [2.985, 8.124, 14.77], [1.627, 10.594, 20.775], [3.046, 1.775, 18.22], [8.29, 5.34, 20.296], [10.687, 7.091, 22.302], [1.86, 7.201, 18.552], [8.245, 7.095, 22.251], [0.28, 3.454, 15.088], [6.88, 3.588, 20.776], [8.268, 1.634, 17.998], [1.63, 3.595, 20.777], [7.062, 10.622, 18.716], [4.418, 7.16, 18.288], [8.291, 1.844, 20.295], [7.669, 7.859, 14.331], [8.249, 3.592, 22.252], [3.372, 5.39, 18.082], [4.289, 8.837, 21.874], [9.54, 8.841, 21.879], [8.356, 5.169, 18.172], [6.876, 7.088, 20.776], [9.543, 5.341, 21.88], [2.995, 7.093, 22.244], [4.295, 1.838, 21.876], [1.969, 5.382, 16.631], [0.653, 3.779, 17.007], [6.878, 10.59, 20.776], [0.511, 8.843, 20.489], [4.32, 3.337, 18.115], [7.009, 3.553, 18.608], [9.316, 0.905, 16.341], [3.871, 1.079, 15.192], [9.543, 1.844, 21.88], [3.375, 8.85, 18.144], [0.513, 1.847, 20.489], [3.04, 5.338, 20.291], [1.625, 7.092, 20.772], [1.253, 5.212, 13.304], [4.321, 0.226, 17.786], [0.511, 5.342, 20.487], [8.466, 10.115, 14.575], [8.59, 6.692, 13.394], [3.121, 4.818, 13.023], [7.058, 9.302, 16.506], [1.095, 7.578, 14.862], [6.047, 7.071, 16.435], [9.565, 5.72, 14.635], [4.772, 1.827, 12.774], [2.171, 7.909, 11.867], [4.444, 8.708, 16.087], [3.66, 9.297, 13.378]]}, "run_times": ["melt and quench of 2 cells with the learned potential PET-MAD, 64 runs (155 atoms): 2,238 to 5,243 s each on 4 vCPUs (AMD EPYC, Intel Xeon).", "r²SCAN relaxation, 128 runs (155 atoms): 98 to 640 s each on 16 vCPUs (AMD EPYC, Intel Xeon).", "HSE06 single point, 4 runs (155 atoms): 400 to 647 s each on 16 vCPUs (AMD EPYC)."]}